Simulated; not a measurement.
{"material": "amorphous Ti₀.₇Ga₀.₃O₁.₈₅ on monolayer MoTe₂", "family": "amorphous insulators on monolayer channels", "design": {"channel": "MoTe2", "host": "Ti", "guest": "Ga", "share": 0.3, "nitrogen": 0}, "what": "one periodic stack of amorphous Ti₀.₇Ga₀.₃O₁.₈₅ and monolayer MoTe₂, with two interfaces", "formula": "Ga16Mo12Ti37H8O102Te24", "method": "A stack is periodic, with one perfect trigonal prismatic sheet of 12 formula units between the two faces of a film of the insulator. The film was melted and quenched alone by the learned potential PET-MAD, with every mass set to 25 u, and four hydrogens on each face, which extra anions balance (two H₂O in an oxide). Restraints kept it within 21 Å, the anions apart, and each hydrogen on an anion near its face. That potential, with D3's dispersion, laid the sheet on the film and set the stack's height. Then r²SCAN+rVV10 relaxed its atoms for up to about eight steps at Γ, and r²SCAN at one other k-point lined up the sheet and the film's middle by the potentials at their atoms. The insulator's edges are medians over 6 cells of the glass alone, which PET-MAD quenched and r²SCAN relaxed. They are from PBE0 with 1/ε∞ of exact exchange, in one snapshot of PET-MAD's zero-point and 300 K vibrations. The sheet is cut from the 2H crystal, as r²SCAN+rVV10 relaxes that. Its edges are the free sheet's in HSE06, each moved as spin–orbit coupling moves r²SCAN's. The code is our DFT code, but for the crystal, the spin–orbit shifts and the glass's ε∞, which are VASP's.", "check_against_measurements": {"summary": "This method failed its check, against 20 barriers for holes by photoemission on MoS₂ and WS₂ of one or more layers. A change of insulator was 1.31 eV off (root mean square), where 0.5 was allowed and predicting no change gives 1.28. The values were 1.0 eV off, and the worst, one each of TiO₂ and ZnO, 2.5 eV. Three changes of channel on silica were 0.95 eV off, against 0.57. Six conduction edges by internal photoemission were from 0.4 eV too low to 1.4 eV too high. These figures are from before hydrogen was tethered to the anions in the melt. The channel's gap, which the barrier for electrons subtracts, is unchecked, as are the density, the permittivity and the bonds.", "properties": {}}, "caveats": ["The barriers rest on the dipoles of the film's faces, which the potential and the assumed amount of hydrogen set, and the standard errors leave that out. The potential feels no long-range field, and nothing keeps a film unpolarised. So a stack's barriers are for the film's middle, between faces whose own can differ by 2 eV. An insulator that is grown on a sheet may meet it quite differently, and its screening of the sheet's gap isn't included.", "A stack has a gap if r²SCAN gives it over 0.3 eV at its one k-point. The others are averaged in, and the mean is unsound if they are the majority.", "By our own rule, a cell is partly crystallised if its cations' strongest Bragg peak is over half a perfect crystal's. Glassy ones have 0.15 to 0.4 of it, and some lie between.", "The hybrid's gaps of these glasses can miss those of real films by about 2 eV either way. Silica's is 9.9 eV against a measured 8.9 (Afanas'ev and Stesmans, 2000).", "The quick quench leaves defects in some films, such as molecules of water, or silicon with under four anions."], "this_stack": {"electron_barrier_ev": 0.46, "hole_barrier_ev": 3.186, "r2scan_gap_at_one_k_point_ev": 0.896}, "mean_of_all_stacks": {"electron_barrier_ev": 0.142, "hole_barrier_ev": 3.504, "percent_with_a_gap": 100.0}, "partly_crystallised": false, "strongest_bragg_peak_of_the_cations": 0.3, "closest_pair_across_without_hydrogen": {"atoms": "Te–O", "angstrom": 2.98}, "hydrogens_on_no_anion": 0, "oxygens_with_two_or_more_hydrogens": 0, "quench_ps": 15.0, "structure_from_learned_potential": {"lattice_angstrom": [[12.271, 0.0, 0.0], [-6.135, 10.627, 0.0], [0.0, 0.0, 24.285]], "sites_fractional": [["Mo", 0.1877, 0.6722, 0.0669], ["Te", 0.8517, 0.3366, 0.9932], ["Te", 0.8534, 0.3398, 0.1416], ["Mo", 0.3527, 0.0049, 0.0687], ["Te", 0.0202, 0.6717, 0.9929], ["Te", 0.0202, 0.6733, 0.139], ["Mo", 0.1871, 0.173, 0.0679], ["Te", 0.8532, 0.8398, 0.9935], ["Te", 0.8545, 0.8374, 0.1418], ["Mo", 0.3542, 0.5047, 0.0666], ["Te", 0.0196, 0.171, 0.9939], ["Te", 0.021, 0.1739, 0.1426], ["Mo", 0.5194, 0.8381, 0.0687], ["Te", 0.1864, 0.5046, 0.9929], ["Te", 0.1887, 0.5051, 0.1396], ["Mo", 0.5192, 0.3395, 0.0682], ["Te", 0.1883, 0.0068, 0.9936], ["Te", 0.1852, 0.0049, 0.1418], ["Mo", 0.6874, 0.6718, 0.0674], ["Te", 0.3533, 0.3378, 0.9926], ["Te", 0.3529, 0.3392, 0.1419], ["Mo", 0.8554, 0.0057, 0.0693], ["Te", 0.5204, 0.6726, 0.9934], ["Te", 0.5204, 0.6709, 0.1412], ["Mo", 0.6861, 0.1718, 0.0685], ["Te", 0.3547, 0.8397, 0.994], ["Te", 0.3522, 0.8375, 0.1427], ["Mo", 0.8522, 0.5046, 0.0665], ["Te", 0.5178, 0.1725, 0.9955], ["Te", 0.5197, 0.1726, 0.1425], ["Mo", 0.0202, 0.84, 0.0664], ["Te", 0.6851, 0.5043, 0.9931], ["Te", 0.6874, 0.505, 0.1414], ["Mo", 0.0194, 0.3382, 0.0673], ["Te", 0.689, 0.0029, 0.9965], ["Te", 0.6867, 0.0058, 0.1425], ["O", 0.9281, 0.8569, 0.5828], ["Ti", 0.3874, 0.5946, 0.7038], ["Ga", 0.4692, 0.9561, 0.3769], ["O", 0.867, 0.5331, 0.8097], ["O", 0.3447, 0.8773, 0.5318], ["O", 0.7902, 0.9537, 0.4193], ["O", 0.6684, 0.2661, 0.8068], ["Ti", 0.6363, 0.2431, 0.3522], ["O", 0.2264, 0.5353, 0.4767], ["O", 0.9852, 0.383, 0.5416], ["O", 0.2116, 0.5457, 0.696], ["O", 0.4538, 0.9591, 0.7897], ["Ti", 0.9918, 0.2399, 0.5564], ["Ti", 0.1968, 0.6992, 0.3764], ["Ga", 0.6923, 0.4425, 0.79], ["O", 0.6127, 0.0026, 0.485], ["O", 0.047, 0.0354, 0.3796], ["O", 0.9789, 0.3807, 0.4306], ["Ti", 0.3734, 0.1901, 0.5481], ["Ti", 0.2644, 0.0673, 0.6752], ["O", 0.5856, 0.689, 0.693], ["Ti", 0.7122, 0.9337, 0.3421], ["O", 0.0665, 0.7111, 0.6109], ["O", 0.0321, 0.611, 0.3556], ["O", 0.9869, 0.4684, 0.6578], ["O", 0.7489, 0.1904, 0.3998], ["O", 0.6846, 0.6622, 0.2477], ["O", 0.2606, 0.057, 0.4952], ["O", 0.7822, 0.9653, 0.6422], ["Ga", 0.8703, 0.3706, 0.6025], ["O", 0.0479, 0.5392, 0.2394], ["O", 0.0224, 0.3856, 0.3181], ["Ti", 0.809, 0.6872, 0.2995], ["O", 0.0388, 0.6133, 0.4877], ["O", 0.0291, 0.6848, 0.7223], ["Ti", 0.9542, 0.488, 0.3043], ["Ga", 0.422, 0.4375, 0.4615], ["O", 0.5055, 0.1638, 0.5284], ["Ti", 0.9885, 0.6779, 0.5405], ["O", 0.2231, 0.0883, 0.5919], ["O", 0.3117, 0.1858, 0.3706], ["O", 0.5737, 0.4905, 0.4264], ["O", 0.0053, 0.9992, 0.4882], ["O", 0.2211, 0.0684, 0.7593], ["Ga", 0.4239, 0.8825, 0.7158], ["O", 0.5889, 0.0685, 0.898], ["O", 0.6592, 0.6425, 0.5908], ["Ti", 0.082, 0.9776, 0.5454], ["Ga", 0.6358, 0.331, 0.4852], ["O", 0.2315, 0.6289, 0.577], ["O", 0.8625, 0.5754, 0.2655], ["O", 0.7183, 0.781, 0.3365], ["O", 0.9815, 0.0558, 0.7157], ["O", 0.3998, 0.0077, 0.4312], ["O", 0.2247, 0.3371, 0.3093], ["O", 0.4155, 0.1231, 0.8333], ["O", 0.5916, 0.9441, 0.6984], ["Ga", 0.2553, 0.411, 0.7998], ["O", 0.4736, 0.7503, 0.4913], ["O", 0.6123, 0.8625, 0.2787], ["O", 0.2936, 0.4076, 0.4109], ["O", 0.734, 0.1101, 0.8025], ["O", 0.5905, 0.4546, 0.6482], ["Ti", 0.7628, 0.7671, 0.5437], ["Ti", 0.5767, 0.286, 0.6708], ["O", 0.5614, 0.2528, 0.4199], ["Ti", 0.1897, 0.2373, 0.6166], ["Ti", 0.4242, 0.2717, 0.804], ["O", 0.1853, 0.8375, 0.8115], ["O", 0.8406, 0.1572, 0.713], ["O", 0.7013, 0.5796, 0.7517], ["O", 0.0965, 0.8431, 0.5164], ["Ti", 0.1759, 0.6455, 0.641], ["Ga", 0.7541, 0.1534, 0.4718], ["Ti", 0.6999, 0.6311, 0.6864], ["Ti", 0.7585, 0.6175, 0.4405], ["Ti", 0.4782, 0.497, 0.5871], ["O", 0.8058, 0.3358, 0.3227], ["O", 0.2602, 0.7525, 0.4452], ["O", 0.3876, 0.4915, 0.7527], ["Ti", 0.5007, 0.0092, 0.5346], ["O", 0.7454, 0.5804, 0.3566], ["Ti", 0.0265, 0.8739, 0.3764], ["Ti", 0.5809, 0.7012, 0.2855], ["O", 0.7485, 0.896, 0.7778], ["O", 0.8372, 0.2026, 0.6051], ["O", 0.0986, 0.3163, 0.6302], ["Ti", 0.6315, 0.8469, 0.47], ["Ti", 0.9169, 0.4438, 0.4816], ["O", 0.3921, 0.625, 0.2737], ["O", 0.8928, 0.1437, 0.4928], ["Ti", 0.8533, 0.0592, 0.7718], ["Ti", 0.9865, 0.7561, 0.6678], ["O", 0.2319, 0.4909, 0.8558], ["O", 0.1591, 0.8609, 0.3965], ["O", 0.8297, 0.6589, 0.519], ["Ga", 0.1345, 0.3755, 0.4516], ["O", 0.3056, 0.7834, 0.6649], ["O", 0.9958, 0.1085, 0.814], ["O", 0.947, 0.3814, 0.7548], ["O", 0.4374, 0.5281, 0.5219], ["O", 0.4355, 0.7421, 0.7478], ["Ti", 0.3033, 0.6806, 0.5072], ["O", 0.3955, 0.5392, 0.6328], ["Ga", 0.2462, 0.8965, 0.4706], ["O", 0.8405, 0.0966, 0.3261], ["O", 0.4897, 0.5384, 0.3297], ["Ga", 0.6115, 0.8228, 0.7348], ["Ti", 0.901, 0.2559, 0.3577], ["O", 0.7568, 0.2878, 0.5052], ["O", 0.7197, 0.8875, 0.5344], ["Ti", 0.7225, 0.5, 0.5887], ["O", 0.7504, 0.3987, 0.7228], ["Ga", 0.0647, 0.3821, 0.6972], ["O", 0.8992, 0.7609, 0.4181], ["O", 0.6868, 0.7182, 0.4715], ["O", 0.8716, 0.5017, 0.5593], ["O", 0.248, 0.5897, 0.3604], ["Ti", 0.7739, 0.251, 0.748], ["O", 0.649, 0.1775, 0.6911], ["O", 0.1267, 0.3111, 0.749], ["O", 0.2706, 0.27, 0.8146], ["O", 0.1052, 0.931, 0.6657], ["O", 0.3295, 0.8358, 0.3309], ["Ti", 0.3061, 0.9863, 0.7865], ["Ti", 0.9195, 0.9606, 0.6507], ["O", 0.5431, 0.0866, 0.3283], ["O", 0.0497, 0.2317, 0.4013], ["O", 0.5536, 0.3997, 0.8355], ["Ti", 0.121, 0.1554, 0.7627], ["Ti", 0.7067, 0.0732, 0.648], ["O", 0.8328, 0.6108, 0.6458], ["O", 0.5708, 0.8871, 0.388], ["Ga", 0.5717, 0.454, 0.3525], ["Ga", 0.3794, 0.154, 0.4295], ["Ga", 0.1844, 0.2162, 0.3658], ["O", 0.8579, 0.8019, 0.6874], ["O", 0.7869, 0.4781, 0.4507], ["O", 0.4878, 0.2799, 0.7357], ["O", 0.7052, 0.3452, 0.6153], ["O", 0.5773, 0.3323, 0.3156], ["O", 0.4313, 0.1753, 0.6337], ["Ti", 0.3157, 0.4894, 0.336], ["Ga", 0.9231, 0.5145, 0.731], ["O", 0.3509, 0.3203, 0.5844], ["O", 0.9663, 0.8202, 0.3062], ["Ti", 0.9495, 0.0641, 0.4373], ["O", 0.5783, 0.0192, 0.598], ["O", 0.1314, 0.2838, 0.5161], ["O", 0.3438, 0.9884, 0.7108], ["O", 0.0269, 0.096, 0.5937], ["O", 0.2243, 0.2012, 0.6838], ["O", 0.5989, 0.4219, 0.5361], ["Ti", 0.5787, 0.0992, 0.8261], ["O", 0.3897, 0.2791, 0.4819], ["H", 0.0986, 0.4995, 0.2385], ["H", 0.9103, 0.6099, 0.2319], ["H", 0.3027, 0.8894, 0.3137], ["H", 0.3644, 0.6861, 0.2737], ["H", 0.8906, 0.4872, 0.8346], ["H", 0.6689, 0.131, 0.913], ["H", 0.1182, 0.7752, 0.7881], ["H", 0.2671, 0.5784, 0.8466]]}, "structure_after_r2scan": {"lattice_angstrom": [[12.271, 0.0, 0.0], [-6.135, 10.627, 0.0], [0.0, 0.0, 24.285]], "sites_fractional": [["Mo", 0.2038, 0.703, 0.0776], ["Te", 0.8686, 0.3643, 0.0015], ["Te", 0.8691, 0.3669, 0.1521], ["Mo", 0.372, 0.031, 0.0776], ["Te", 0.0379, 0.7006, 0.002], ["Te", 0.0351, 0.7009, 0.1497], ["Mo", 0.203, 0.2036, 0.0775], ["Te", 0.8684, 0.8664, 0.0018], ["Te", 0.8697, 0.8655, 0.1522], ["Mo", 0.3705, 0.5298, 0.0771], ["Te", 0.0359, 0.1989, 0.0026], ["Te", 0.0367, 0.2002, 0.1528], ["Mo", 0.5304, 0.8632, 0.0783], ["Te", 0.2014, 0.5325, 0.0043], ["Te", 0.2015, 0.5311, 0.1495], ["Mo", 0.5297, 0.361, 0.0764], ["Te", 0.2044, 0.0345, 0.0041], ["Te", 0.2022, 0.0329, 0.15], ["Mo", 0.7037, 0.7026, 0.077], ["Te", 0.3679, 0.3654, 0.0015], ["Te", 0.3691, 0.3656, 0.1528], ["Mo", 0.8745, 0.0325, 0.078], ["Te", 0.5346, 0.6995, 0.0034], ["Te", 0.5349, 0.6979, 0.1505], ["Mo", 0.7024, 0.2047, 0.0776], ["Te", 0.3689, 0.8657, 0.0022], ["Te", 0.3676, 0.8657, 0.1535], ["Mo", 0.8725, 0.5313, 0.0755], ["Te", 0.534, 0.1983, 0.0025], ["Te", 0.5347, 0.1992, 0.1522], ["Mo", 0.0324, 0.8649, 0.0762], ["Te", 0.7009, 0.5315, 0.0033], ["Te", 0.7015, 0.5285, 0.1473], ["Mo", 0.0311, 0.3615, 0.0771], ["Te", 0.7033, 0.0324, 0.0079], ["Te", 0.7035, 0.0348, 0.1505], ["O", 0.9254, 0.8512, 0.5789], ["Ti", 0.3805, 0.5866, 0.7018], ["Ga", 0.4643, 0.9497, 0.373], ["O", 0.8669, 0.5289, 0.8054], ["O", 0.3353, 0.8671, 0.5263], ["O", 0.7857, 0.9452, 0.4177], ["O", 0.667, 0.2611, 0.8056], ["Ti", 0.6359, 0.2371, 0.3499], ["O", 0.2245, 0.528, 0.4755], ["O", 0.9805, 0.3752, 0.5387], ["O", 0.2054, 0.5373, 0.6938], ["O", 0.4495, 0.955, 0.7862], ["Ti", 0.9865, 0.2311, 0.5535], ["Ti", 0.1879, 0.6861, 0.3696], ["Ga", 0.6919, 0.4364, 0.7891], ["O", 0.6088, 0.997, 0.4837], ["O", 0.0449, 0.0325, 0.3765], ["O", 0.9781, 0.3746, 0.4275], ["Ti", 0.3689, 0.1812, 0.5466], ["Ti", 0.2601, 0.0613, 0.6731], ["O", 0.5797, 0.6806, 0.6905], ["Ti", 0.7096, 0.9326, 0.3407], ["O", 0.0631, 0.7063, 0.6078], ["O", 0.0142, 0.5884, 0.3678], ["O", 0.9827, 0.4622, 0.654], ["O", 0.7463, 0.1857, 0.3978], ["O", 0.6896, 0.6593, 0.2486], ["O", 0.2541, 0.0471, 0.4939], ["O", 0.7778, 0.9581, 0.6387], ["Ga", 0.8652, 0.3624, 0.5986], ["O", 0.1087, 0.6131, 0.268], ["O", 0.0138, 0.3785, 0.3094], ["Ti", 0.8078, 0.6844, 0.3007], ["O", 0.0417, 0.6057, 0.489], ["O", 0.0248, 0.6748, 0.7181], ["Ti", 0.958, 0.495, 0.3063], ["Ga", 0.4195, 0.4292, 0.46], ["O", 0.4998, 0.1531, 0.5258], ["Ti", 0.9849, 0.672, 0.5384], ["O", 0.2176, 0.0811, 0.5895], ["O", 0.3104, 0.1847, 0.3685], ["O", 0.5696, 0.4825, 0.4237], ["O", 0.0014, 0.9956, 0.4845], ["O", 0.2157, 0.0612, 0.756], ["Ga", 0.4183, 0.8753, 0.714], ["O", 0.568, 0.0429, 0.8956], ["O", 0.6548, 0.6362, 0.5884], ["Ti", 0.0812, 0.9729, 0.5402], ["Ga", 0.6343, 0.3257, 0.4822], ["O", 0.2278, 0.6236, 0.5744], ["O", 0.8708, 0.5765, 0.2671], ["O", 0.7143, 0.7767, 0.3358], ["O", 0.9756, 0.05, 0.7119], ["O", 0.3928, 0.0008, 0.4265], ["O", 0.2236, 0.3344, 0.3073], ["O", 0.4126, 0.119, 0.8305], ["O", 0.5861, 0.9351, 0.6957], ["Ga", 0.2465, 0.4028, 0.7975], ["O", 0.4668, 0.7442, 0.4892], ["O", 0.6117, 0.8639, 0.2786], ["O", 0.2943, 0.4039, 0.4094], ["O", 0.7242, 0.0986, 0.7994], ["O", 0.5863, 0.4484, 0.6454], ["Ti", 0.759, 0.761, 0.5414], ["Ti", 0.573, 0.28, 0.6681], ["O", 0.5587, 0.2452, 0.4178], ["Ti", 0.1854, 0.2322, 0.6139], ["Ti", 0.4202, 0.2662, 0.8009], ["O", 0.1812, 0.8341, 0.8111], ["O", 0.8307, 0.1452, 0.7102], ["O", 0.6987, 0.5725, 0.7491], ["O", 0.0877, 0.834, 0.5102], ["Ti", 0.1704, 0.6375, 0.6384], ["Ga", 0.7489, 0.1474, 0.4695], ["Ti", 0.6954, 0.6242, 0.6842], ["Ti", 0.7531, 0.6114, 0.4373], ["Ti", 0.4737, 0.4901, 0.5859], ["O", 0.8059, 0.3394, 0.3246], ["O", 0.2555, 0.743, 0.4378], ["O", 0.3802, 0.4832, 0.7505], ["Ti", 0.494, 0.999, 0.5326], ["O", 0.7398, 0.5693, 0.3553], ["Ti", 0.0231, 0.8704, 0.3732], ["Ti", 0.5815, 0.7011, 0.2825], ["O", 0.744, 0.8866, 0.7743], ["O", 0.8309, 0.1943, 0.6021], ["O", 0.0926, 0.3091, 0.6276], ["Ti", 0.6254, 0.8387, 0.467], ["Ti", 0.9158, 0.4394, 0.4782], ["O", 0.3929, 0.6311, 0.2782], ["O", 0.889, 0.1385, 0.4892], ["Ti", 0.8463, 0.0504, 0.7695], ["Ti", 0.9827, 0.7497, 0.6652], ["O", 0.2139, 0.4815, 0.8505], ["O", 0.153, 0.853, 0.3926], ["O", 0.8238, 0.6514, 0.5166], ["Ga", 0.134, 0.3698, 0.4491], ["O", 0.3003, 0.7747, 0.6631], ["O", 0.9896, 0.0977, 0.8108], ["O", 0.9385, 0.3695, 0.7502], ["O", 0.4361, 0.5212, 0.5201], ["O", 0.4296, 0.7342, 0.7454], ["Ti", 0.2959, 0.676, 0.5034], ["O", 0.3867, 0.5289, 0.6308], ["Ga", 0.24, 0.887, 0.4648], ["O", 0.8416, 0.0941, 0.3271], ["O", 0.4902, 0.5332, 0.3252], ["Ga", 0.605, 0.8139, 0.7326], ["Ti", 0.9019, 0.2579, 0.3554], ["O", 0.7549, 0.2831, 0.5032], ["O", 0.7144, 0.88, 0.5315], ["Ti", 0.72, 0.4953, 0.5852], ["O", 0.743, 0.3907, 0.7205], ["Ga", 0.0588, 0.3743, 0.6943], ["O", 0.8923, 0.7562, 0.4141], ["O", 0.6812, 0.7107, 0.4687], ["O", 0.8669, 0.4955, 0.5565], ["O", 0.237, 0.573, 0.3607], ["Ti", 0.7635, 0.2398, 0.7457], ["O", 0.6422, 0.1696, 0.6881], ["O", 0.119, 0.3019, 0.7461], ["O", 0.2654, 0.263, 0.8102], ["O", 0.0992, 0.9246, 0.6635], ["O", 0.3313, 0.8251, 0.3279], ["Ti", 0.3025, 0.9815, 0.7848], ["Ti", 0.9159, 0.9542, 0.6478], ["O", 0.5475, 0.0798, 0.3251], ["O", 0.0501, 0.229, 0.3986], ["O", 0.5505, 0.3953, 0.831], ["Ti", 0.1152, 0.1476, 0.7598], ["Ti", 0.7014, 0.064, 0.6457], ["O", 0.8284, 0.6046, 0.6428], ["O", 0.567, 0.8822, 0.3877], ["Ga", 0.5663, 0.4446, 0.3492], ["Ga", 0.3773, 0.1488, 0.4263], ["Ga", 0.1803, 0.21, 0.3614], ["O", 0.8526, 0.7949, 0.6838], ["O", 0.7856, 0.4731, 0.4488], ["O", 0.4789, 0.2679, 0.7322], ["O", 0.7018, 0.3402, 0.6128], ["O", 0.5712, 0.3214, 0.3135], ["O", 0.4262, 0.168, 0.6307], ["Ti", 0.3166, 0.4854, 0.3348], ["Ga", 0.9177, 0.5044, 0.7271], ["O", 0.348, 0.3128, 0.5821], ["O", 0.9674, 0.8187, 0.3035], ["Ti", 0.9452, 0.0601, 0.4333], ["O", 0.5699, 0.009, 0.5963], ["O", 0.1276, 0.2775, 0.5138], ["O", 0.3365, 0.98, 0.7082], ["O", 0.0231, 0.0903, 0.5904], ["O", 0.2197, 0.1956, 0.6809], ["O", 0.5963, 0.4149, 0.5332], ["Ti", 0.5728, 0.0914, 0.8262], ["O", 0.3864, 0.27, 0.4798], ["H", 0.153, 0.576, 0.2501], ["H", 0.9309, 0.6258, 0.2381], ["H", 0.3151, 0.866, 0.2972], ["H", 0.368, 0.6943, 0.2818], ["H", 0.8963, 0.4935, 0.8332], ["H", 0.6368, 0.0464, 0.9173], ["H", 0.1115, 0.7702, 0.7896], ["H", 0.2637, 0.5716, 0.8467]]}, "definitions": "The barrier for holes is the channel's valence edge less the insulator's, and that for electrons is the insulator's conduction edge less the channel's. By our own rule, the glass's valence edge passes over one filled level for every 20 anions, which in oxides usually puts it 0.2 to 0.7 eV under the highest, and with nitrogen can put it further. Its conduction edge passes over up to as many empty levels that are spread over fewer than ten atoms.", "run_times": ["r²SCAN and HSE06 on the channel in our DFT code, 2 runs (3 to 12 atoms): 17 to 235 s each on 16 vCPUs (AMD EPYC, Intel Xeon).", "melt, quench and vibrations of the glass with PET-MAD, 6 runs (114 atoms): 1,503 to 3,183 s each on 4 vCPUs (AMD EPYC, Intel Xeon).", "r²SCAN relaxation of the glass in our DFT code, 6 runs (114 atoms): 190 to 636 s each on 16 vCPUs (AMD EPYC).", "levels of the glass in our DFT code, once with HSE06 and twice with dielectric-dependent PBE0, 6 runs (114 atoms): 344 to 808 s each on 16 vCPUs (AMD EPYC).", "melt and quench of the film with PET-MAD, 16 runs (163 atoms): 2,691 to 2,985 s each on 4 vCPUs (AMD EPYC).", "relaxation of the sheet on the film with PET-MAD and D3, 16 runs (199 atoms): 531 to 1,310 s each on 4 vCPUs (AMD EPYC, Intel Xeon).", "r²SCAN+rVV10 relaxation of the stack in our DFT code, 16 runs (199 atoms): 141 to 781 s each on 16 vCPUs (AMD EPYC, Intel Xeon)."]}